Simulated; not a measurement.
{"material": "amorphous Be₀.₆Ti₀.₄O₁.₄ on GaN", "family": "amorphous insulators on GaN and silicon carbide", "design": {"channel": "GaN", "host": "Be", "guest": "Ti", "share": 0.4, "nitrogen": 0}, "what": "one cell of amorphous Be₀.₆Ti₀.₄O₁.₄", "formula": "Be30Ti20O70", "method": "Quenched from the melt with the learned potential PET-MAD, which also gave the vibrations, and relaxed with its cell in r²SCAN (our DFT code). The gap with vibrations is from one snapshot, so its difference from the gap at rest is noisy. A gap is at Γ. It passes over one filled level for every 20 anions, and up to as many empty ones that are spread over fewer than ten atoms. The optical permittivity is from r²SCAN in VASP.", "check_against_measurements": {"summary": "Barriers for holes were compared with 18 photoemission values from three groups, mostly of simple oxides on GaN. A change of insulator within one group's values was 0.63 eV off, against 1.03 eV for predicting no change, but among the metal oxides alone it was hardly better than predicting no change. Barriers for electrons failed the same check (1.6 eV off, no better than no change), and oxynitrides, the interface's own dipole and the other properties are unchecked.", "properties": {"barrier for holes": {"bar": "missed, with an error in a change of 0.63 eV, where 0.5 was allowed and predicting no change gives 1.03", "least_change_taken_as_resolved": "0.65 eV"}}, "failed": {"barrier for electrons": "an error in a change of 1.63 eV, against a bar of 0.50 and 1.60 for predicting no change"}}, "known_limit": "Against 12 measured cases on GaN and SiC, ten of this method's conduction edges were within about 0.8 eV, as often high as low. MgO's was about 3 eV too low, and that of an oxide of Al and Ti 1.5 eV too high. So a change in the barrier for electrons between insulators was no better than predicting none.", "caveats": ["By our own rule, a cell is partly crystallised if its cations' strongest Bragg peak is over half a perfect crystal's. Glassy ones have 0.15 to 0.4 of it, and some lie between.", "The hybrid's gaps of these glasses can miss those of real films by about 2 eV either way. Silica's is 9.9 eV against a measured 8.9 (Afanas'ev and Stesmans, 2000), and MgO's barriers on GaN are 2.3 eV for holes and 0.1 for electrons, against a measured 1.2 and 2.8 (Supardan and colleagues, 2019)."], "quench_ps": 14.4, "partly_crystallised": false, "density_g_cm3": 2.898, "optical_permittivity_zz": 3.665, "gap_ev": {"r2scan": 3.561, "hse06": 4.833, "dielectric_dependent_pbe0": 5.836, "dielectric_dependent_pbe0_with_vibrations": 5.693}, "cations": {"Be": {"anions_around": 3.633, "median_bond_angstrom": 1.605}, "Ti": {"anions_around": 5.2, "median_bond_angstrom": 1.906}}, "largest_force_left_ev_angstrom": 0.042, "structure_from_learned_potential": {"lattice_angstrom": [[10.959, 0.0, 0.0], [0.0, 10.959, 0.0], [0.0, 0.0, 10.959]], "sites_fractional": [["Ti", 0.1523, 0.671, 0.3435], ["Be", 0.2522, 0.1026, 0.1218], ["Ti", 0.4384, 0.8122, 0.4197], ["Be", 0.2535, 0.1438, 0.5547], ["Ti", 0.1336, 0.8542, 0.0262], ["O", 0.5777, 0.4889, 0.5358], ["O", 0.2932, 0.1179, 0.6957], ["O", 0.4143, 0.34, 0.3961], ["O", 0.2086, 0.419, 0.8181], ["Be", 0.803, 0.0815, 0.7072], ["O", 0.7228, 0.4989, 0.8423], ["Be", 0.085, 0.3167, 0.5031], ["O", 0.093, 0.2256, 0.7732], ["O", 0.7953, 0.1515, 0.5893], ["Ti", 0.0759, 0.9073, 0.5055], ["Be", 0.4197, 0.8195, 0.9209], ["O", 0.8103, 0.3818, 0.6649], ["Be", 0.3528, 0.7996, 0.1668], ["O", 0.7452, 0.5452, 0.2542], ["Ti", 0.8994, 0.3697, 0.3644], ["O", 0.9507, 0.3671, 0.8649], ["O", 0.6938, 0.7187, 0.8789], ["O", 0.2146, 0.1598, 0.9773], ["O", 0.9796, 0.8023, 0.61], ["O", 0.1009, 0.8257, 0.3652], ["O", 0.9746, 0.1632, 0.9921], ["Ti", 0.357, 0.5638, 0.1721], ["O", 0.5388, 0.0752, 0.321], ["Ti", 0.6908, 0.89, 0.0506], ["O", 0.397, 0.3006, 0.9109], ["O", 0.886, 0.5307, 0.0429], ["O", 0.3213, 0.8571, 0.0336], ["Be", 0.4765, 0.352, 0.8037], ["O", 0.5338, 0.8998, 0.9914], ["O", 0.8389, 0.1614, 0.8189], ["O", 0.6919, 0.0002, 0.1607], ["O", 0.9929, 0.7715, 0.0917], ["O", 0.4298, 0.6827, 0.89], ["Be", 0.7003, 0.1923, 0.476], ["Ti", 0.2514, 0.2324, 0.8331], ["O", 0.1439, 0.9983, 0.1157], ["Ti", 0.7551, 0.3329, 0.8319], ["Ti", 0.5809, 0.5977, 0.9013], ["Be", 0.4852, 0.3676, 0.2643], ["Be", 0.0201, 0.5294, 0.5714], ["Ti", 0.8954, 0.6554, 0.1486], ["Be", 0.976, 0.2214, 0.8515], ["Be", 0.8547, 0.2787, 0.5741], ["Ti", 0.08, 0.7341, 0.7388], ["O", 0.2261, 0.2802, 0.5004], ["O", 0.8124, 0.9596, 0.9507], ["O", 0.6095, 0.3215, 0.2172], ["O", 0.7655, 0.1187, 0.3705], ["Be", 0.0939, 0.0728, 0.995], ["O", 0.9919, 0.593, 0.7101], ["O", 0.4668, 0.7031, 0.1569], ["Be", 0.095, 0.468, 0.2338], ["Be", 0.4428, 0.0213, 0.2393], ["O", 0.2392, 0.6406, 0.6955], ["O", 0.0171, 0.591, 0.2575], ["O", 0.4905, 0.5219, 0.2947], ["O", 0.6066, 0.2754, 0.7743], ["Be", 0.471, 0.476, 0.6407], ["Be", 0.3447, 0.3551, 0.5396], ["O", 0.3711, 0.3559, 0.1723], ["Be", 0.8723, 0.1034, 0.4626], ["Be", 0.8737, 0.8929, 0.6007], ["O", 0.4251, 0.3239, 0.6573], ["O", 0.4857, 0.4972, 0.7837], ["O", 0.0594, 0.4002, 0.6134], ["O", 0.8982, 0.51, 0.4693], ["Ti", 0.2568, 0.3236, 0.316], ["O", 0.0831, 0.948, 0.9067], ["Ti", 0.6121, 0.6544, 0.2384], ["O", 0.0909, 0.3968, 0.1078], ["Be", 0.2621, 0.6093, 0.5523], ["Be", 0.2408, 0.0821, 0.3774], ["O", 0.1647, 0.6977, 0.8999], ["Ti", 0.279, 0.5839, 0.85], ["Ti", 0.7079, 0.4138, 0.1374], ["O", 0.3925, 0.0708, 0.1188], ["O", 0.918, 0.9725, 0.4919], ["Be", 0.3629, 0.3705, 0.0291], ["O", 0.5984, 0.5272, 0.0547], ["Be", 0.86, 0.0919, 0.9456], ["Be", 0.468, 0.4852, 0.4366], ["O", 0.9253, 0.7652, 0.836], ["Be", 0.0811, 0.3774, 0.7523], ["O", 0.958, 0.2402, 0.475], ["Be", 0.4865, 0.1221, 0.4406], ["O", 0.2343, 0.5008, 0.2807], ["O", 0.7356, 0.7488, 0.145], ["O", 0.3536, 0.09, 0.4621], ["O", 0.1255, 0.5994, 0.4939], ["Be", 0.4155, 0.9682, 0.033], ["O", 0.247, 0.7016, 0.1921], ["O", 0.3812, 0.9092, 0.8157], ["Be", 0.6734, 0.0713, 0.2809], ["O", 0.36, 0.502, 0.5425], ["O", 0.8103, 0.9428, 0.7131], ["O", 0.4472, 0.8854, 0.5649], ["O", 0.7609, 0.6381, 0.6404], ["Ti", 0.9517, 0.364, 0.0403], ["O", 0.5722, 0.179, 0.533], ["O", 0.3161, 0.7045, 0.4398], ["Be", 0.5426, 0.2459, 0.6474], ["O", 0.1473, 0.0573, 0.4825], ["O", 0.3267, 0.5101, 0.0167], ["Be", 0.8482, 0.8837, 0.8355], ["O", 0.3847, 0.8949, 0.2791], ["O", 0.587, 0.7407, 0.3761], ["O", 0.8679, 0.3431, 0.2011], ["Ti", 0.3319, 0.9487, 0.6751], ["O", 0.2316, 0.1665, 0.2618], ["Ti", 0.7472, 0.4908, 0.5527], ["Ti", 0.8279, 0.63, 0.7874], ["O", 0.7578, 0.3159, 0.9987], ["O", 0.7537, 0.3355, 0.4516], ["O", 0.1846, 0.8692, 0.6466], ["O", 0.0776, 0.3689, 0.3473]]}, "structure_after_r2scan": {"lattice_angstrom": [[10.818, -0.166, -0.074], [-0.166, 11.523, -0.003], [-0.074, -0.003, 10.795]], "sites_fractional": [["Ti", 0.154, 0.6686, 0.3453], ["Be", 0.2555, 0.0859, 0.1223], ["Ti", 0.445, 0.8038, 0.4191], ["Be", 0.253, 0.1381, 0.5447], ["Ti", 0.1326, 0.8452, 0.0231], ["O", 0.5742, 0.4764, 0.533], ["O", 0.2932, 0.1037, 0.6871], ["O", 0.3992, 0.3458, 0.3897], ["O", 0.1837, 0.4713, 0.8356], ["Be", 0.8189, 0.0901, 0.7174], ["O", 0.7262, 0.4995, 0.8365], ["Be", 0.0866, 0.3081, 0.5383], ["O", 0.1077, 0.2415, 0.79], ["O", 0.7967, 0.1493, 0.5937], ["Ti", 0.0724, 0.9063, 0.4936], ["Be", 0.4287, 0.8191, 0.9177], ["O", 0.811, 0.3746, 0.6673], ["Be", 0.3547, 0.7919, 0.1642], ["O", 0.7449, 0.5526, 0.2517], ["Ti", 0.9055, 0.3654, 0.3694], ["O", 0.9541, 0.3643, 0.8716], ["O", 0.6906, 0.7094, 0.87], ["O", 0.2259, 0.1217, 0.97], ["O", 0.974, 0.8046, 0.5999], ["O", 0.0988, 0.8148, 0.3623], ["O", 0.9854, 0.1465, 0.9906], ["Ti", 0.3533, 0.569, 0.1734], ["O", 0.5479, 0.0511, 0.3343], ["Ti", 0.7011, 0.8896, 0.0534], ["O", 0.3688, 0.3097, 0.9022], ["O", 0.891, 0.5558, 0.0304], ["O", 0.3252, 0.8514, 0.0318], ["Be", 0.462, 0.3569, 0.799], ["O", 0.5403, 0.8998, 0.9927], ["O", 0.8317, 0.1725, 0.8311], ["O", 0.703, 0.9883, 0.1711], ["O", 0.9949, 0.7733, 0.0981], ["O", 0.439, 0.6877, 0.8895], ["Be", 0.6992, 0.1933, 0.4738], ["Ti", 0.2593, 0.1959, 0.8316], ["O", 0.1474, 0.9821, 0.1151], ["Ti", 0.7505, 0.3387, 0.8326], ["Ti", 0.5758, 0.5929, 0.8978], ["Be", 0.4713, 0.3726, 0.2583], ["Be", 0.024, 0.5244, 0.5757], ["Ti", 0.8946, 0.6607, 0.1538], ["Be", 0.9818, 0.2259, 0.8703], ["Be", 0.8485, 0.2759, 0.5757], ["Ti", 0.0761, 0.732, 0.7255], ["O", 0.2183, 0.2707, 0.5052], ["O", 0.8217, 0.9605, 0.957], ["O", 0.5967, 0.3268, 0.2186], ["O", 0.7711, 0.1251, 0.3702], ["Be", 0.0887, 0.053, 0.9953], ["O", 0.9875, 0.5972, 0.7031], ["O", 0.4668, 0.7003, 0.1563], ["Be", 0.0948, 0.475, 0.2329], ["Be", 0.446, 0.0042, 0.2508], ["O", 0.2434, 0.6547, 0.6908], ["O", 0.0165, 0.5913, 0.257], ["O", 0.4866, 0.5208, 0.2908], ["O", 0.5953, 0.2851, 0.7788], ["Be", 0.466, 0.4725, 0.6377], ["Be", 0.3346, 0.3536, 0.535], ["O", 0.3548, 0.356, 0.163], ["Be", 0.8697, 0.0993, 0.4705], ["Be", 0.8858, 0.906, 0.6099], ["O", 0.4165, 0.3231, 0.6542], ["O", 0.4793, 0.495, 0.7819], ["O", 0.0687, 0.4062, 0.6283], ["O", 0.9024, 0.4967, 0.4709], ["Ti", 0.2441, 0.321, 0.3011], ["O", 0.0591, 0.9381, 0.9064], ["Ti", 0.6142, 0.6552, 0.2369], ["O", 0.0931, 0.414, 0.1011], ["Be", 0.2639, 0.6065, 0.5534], ["Be", 0.2342, 0.088, 0.3649], ["O", 0.1594, 0.7171, 0.8946], ["Ti", 0.2713, 0.6008, 0.8514], ["Ti", 0.6979, 0.4197, 0.1438], ["O", 0.3966, 0.055, 0.1297], ["O", 0.9147, 0.9745, 0.49], ["Be", 0.3399, 0.384, 0.0205], ["O", 0.599, 0.5291, 0.0547], ["Be", 0.8615, 0.091, 0.9486], ["Be", 0.4605, 0.4812, 0.4331], ["O", 0.9264, 0.7659, 0.8281], ["Be", 0.0833, 0.3909, 0.7715], ["O", 0.9636, 0.248, 0.4889], ["Be", 0.4894, 0.1123, 0.4427], ["O", 0.2332, 0.5053, 0.2835], ["O", 0.7368, 0.7486, 0.144], ["O", 0.3515, 0.0971, 0.4461], ["O", 0.1246, 0.5968, 0.4949], ["Be", 0.4214, 0.9579, 0.0412], ["O", 0.2447, 0.6994, 0.1892], ["O", 0.3846, 0.9016, 0.8088], ["Be", 0.6811, 0.0579, 0.2894], ["O", 0.3536, 0.4976, 0.5423], ["O", 0.8607, 0.9661, 0.7295], ["O", 0.4505, 0.893, 0.5548], ["O", 0.7574, 0.6243, 0.6295], ["Ti", 0.944, 0.404, 0.0391], ["O", 0.5692, 0.1832, 0.5334], ["O", 0.3216, 0.6976, 0.4408], ["Be", 0.5361, 0.2515, 0.646], ["O", 0.1448, 0.0517, 0.4704], ["O", 0.3329, 0.5194, 0.0151], ["Be", 0.9121, 0.9026, 0.8528], ["O", 0.39, 0.8799, 0.2786], ["O", 0.592, 0.7346, 0.378], ["O", 0.8666, 0.3674, 0.2013], ["Ti", 0.3339, 0.9421, 0.6665], ["O", 0.2221, 0.1673, 0.2483], ["Ti", 0.7462, 0.4805, 0.5545], ["Ti", 0.8201, 0.6386, 0.7843], ["O", 0.7569, 0.337, 0.0036], ["O", 0.7542, 0.328, 0.454], ["O", 0.184, 0.8689, 0.6332], ["O", 0.0769, 0.3662, 0.3311]]}, "run_times": ["r²SCAN and HSE06 on the channel's crystal in our DFT code (4 atoms): 11 s on 16 vCPUs (Intel Xeon).", "melt, quench and vibrations of the glass with PET-MAD, 6 runs (120 atoms): 2,439 to 3,404 s each on 4 vCPUs (AMD EPYC).", "r²SCAN relaxation of the glass in our DFT code, 6 runs (120 atoms): 126 to 853 s each on 16 vCPUs (AMD EPYC, Intel Xeon).", "levels of the glass in our DFT code, once with HSE06 and twice with dielectric-dependent PBE0, 6 runs (120 atoms): 189 to 798 s each on 16 vCPUs (AMD EPYC, Intel Xeon).", "melt and quench of the insulator on the channel with PET-MAD, 10 runs (309 atoms): 869 to 2,439 s each on 16 vCPUs (AMD EPYC, Intel Xeon).", "r²SCAN relaxation of the stack in our DFT code, 10 runs (399 atoms): 353 to 809 s each on 16 vCPUs (AMD EPYC, Intel Xeon)."]}